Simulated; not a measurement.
{"formula": "TiV2MoO6", "space_group": "R3", "property": "infrared spectrum", "method": {"name": "r²SCAN+U (U = 1.4 eV on Ti, 1 eV on V and 2.7 eV on Mo), from the harmonic vibrations at Γ and the Born charges, with those charges from Berry phases, and with the electronic permittivity in HSE06", "program": "our DFT code", "known_error": "In our tests of r²SCAN on 200 measured infrared and Raman lines of 41 crystals, half of the frequencies were within 1.6% and nine in ten within 7%, soft ones worst, but no intensity was compared with a measurement; none of those tests was on a magnet."}, "notes": ["In our tests HSE06's electronic permittivity was 5% below the measured one in MnO, and 7 to 25% below PBEsol+U's in four oxides.", "By symmetry, the optical modes are 9A + 9E, seen in both Raman and infrared spectra.", "Only a few kinds of bond are examined in naming a mode's motion, so it may also stretch others.", "The lines are at their harmonic, transverse frequencies. Stability away from Γ wasn't calculated. Intensities are areas, averaged over directions and for a mole of the formula as it's written. A relative one has the largest as 100. Brackets give the direction of the field that is absorbed. Only the main shares of the kinetic energy are given.", "The remaining notes are on the crystal's structure and ground state.", "In r²SCAN+U, our DFT code puts Mo₂O₃, of which our lists have no measured sample, 0.2 eV per Mo below a mixture of Mo and MoO₂, with the metal at its fitted energy. VASP, whose U acts on other orbitals, puts it 0.1 eV above. So the energy of a reaction in which trivalent Mo changes its valence is unsure by a few tenths of an eV per Mo, which can bear on the energy above the hull.", "The gap in r²SCAN+U may be too narrow, but a U on Mo or W can also open a gap in a crystal that is really a metal.", "r²SCAN+U can choose the wrong magnetic order, or give one to a crystal that really has none."], "caution": "The crystal's structure or ground state is in some doubt; see the notes after the results.", "structure": {"cell": {"a": 5.093, "c": 14.347}, "sites": [["Ti", "3a", 0, 0, 0], ["V", "3a", 0, 0, 0.1951], ["V", "3a", 0, 0, 0.6988], ["Mo", "3a", 0, 0, 0.5029], ["O", "9b", -0.0076, 0.6917, 0.095], ["O", "9b", 0.0157, 0.3219, 0.6038]], "relaxed_in": "r²SCAN+U (U = 1.4 eV on Ti, 1 eV on V and 2.7 eV on Mo)", "starting_structure": "a calculated one from the Alexandria database"}, "values": {"infrared_active_lines": 18, "strongest_line_cm-1": 448, "its_intensity_km_per_mol": 2614, "total_intensity_km_per_mol": 11996, "highest_polar_longitudinal_frequency_cm-1": 699, "lines": [{"frequency_cm-1": 199, "symmetry": "E (⊥ c)", "relative_intensity": 25, "raman_active": true, "kinetic_energy": "V 27%, Mo 26%, Ti 25%"}, {"frequency_cm-1": 214, "symmetry": "A (∥ c)", "relative_intensity": 1, "raman_active": true, "kinetic_energy": "V 50%, Ti 35%"}, {"frequency_cm-1": 243, "symmetry": "A (∥ c)", "relative_intensity": 4, "raman_active": true, "kinetic_energy": "V 45%, Mo 35%"}, {"frequency_cm-1": 258, "symmetry": "E (⊥ c)", "relative_intensity": 28, "raman_active": true, "kinetic_energy": "V 49%, Ti 31%"}, {"frequency_cm-1": 277, "symmetry": "E (⊥ c)", "relative_intensity": 13, "raman_active": true, "kinetic_energy": "O 34%, V 33%, Mo 28%"}, {"frequency_cm-1": 304, "symmetry": "E (⊥ c)", "relative_intensity": 0, "raman_active": true, "kinetic_energy": "O 76%, V 16%"}, {"frequency_cm-1": 339, "symmetry": "A (∥ c)", "relative_intensity": 34, "raman_active": true, "kinetic_energy": "O 85%"}, {"frequency_cm-1": 351, "symmetry": "E (⊥ c)", "relative_intensity": 14, "raman_active": true, "kinetic_energy": "O 70%, V 21%"}, {"frequency_cm-1": 367, "symmetry": "A (∥ c)", "relative_intensity": 4, "raman_active": true, "kinetic_energy": "V 49%, Ti 24%, O 16%"}, {"frequency_cm-1": 392, "symmetry": "A (∥ c)", "relative_intensity": 0, "raman_active": true, "kinetic_energy": "O 86%"}, {"frequency_cm-1": 422, "symmetry": "E (⊥ c)", "relative_intensity": 51, "raman_active": true, "kinetic_energy": "O 77%", "motion": "stretches V–O"}, {"frequency_cm-1": 448, "symmetry": "E (⊥ c)", "relative_intensity": 100, "raman_active": true, "kinetic_energy": "O 86%", "motion": "stretches V–O"}, {"frequency_cm-1": 463, "symmetry": "A (∥ c)", "relative_intensity": 12, "raman_active": true, "kinetic_energy": "O 85%", "motion": "stretches V–O"}, {"frequency_cm-1": 484, "symmetry": "A (∥ c)", "relative_intensity": 70, "raman_active": true, "kinetic_energy": "O 91%", "motion": "stretches Ti–O"}, {"frequency_cm-1": 551, "symmetry": "E (⊥ c)", "relative_intensity": 49, "raman_active": true, "kinetic_energy": "O 94%", "motion": "stretches Ti–O and V–O"}, {"frequency_cm-1": 571, "symmetry": "A (∥ c)", "relative_intensity": 31, "raman_active": true, "kinetic_energy": "O 97%", "motion": "stretches V–O"}, {"frequency_cm-1": 577, "symmetry": "E (⊥ c)", "relative_intensity": 21, "raman_active": true, "kinetic_energy": "O 97%"}, {"frequency_cm-1": 660, "symmetry": "A (∥ c)", "relative_intensity": 1, "raman_active": true, "kinetic_energy": "O 100%", "motion": "stretches Ti–O"}]}, "ground_state": {"method": "r²SCAN+U", "program": "our DFT code", "energy_above_hull_meV_per_atom": 12, "magnetic_order": "antiferromagnetic"}, "notes_on_the_results": {"notes": ["The Born charges, as means over directions and each element's atoms, are 6.47 for Ti, 2.51 for V, 3.53 for Mo and −2.51 for O. A line's dipole needn't follow from the mean Born charges, since their principal values run from 1.04 to 4.14 for V and from −4.09 to −1.35 for O.", "The remaining notes are on the crystal's structure and ground state.", "The lowest calculated mixture of competing phases rests on the fitted energy of Mo, with which that metal's compounds are usually off by 0.1 eV for each of its atoms, and seldom by over 0.3. Alloys and other metal-rich compounds of Mo are left out in r²SCAN+U, and one of them might lower the mixture."]}, "run_times": {"this_property": ["Our DFT code, r²SCAN+U finite-difference Γ-point phonons with their ground state (20 atoms, 108 k-points, spin-polarised): 7.2 min on 16 vCPUs (AMD EPYC).", "Our DFT code, r²SCAN+U single point with Berry-phase polarisation, 21 runs (20 atoms, 8×8×8 k-mesh, spin-polarised): 30 s to 8.0 min each on 16 vCPUs, summing to 64 min.", "Our DFT code, HSE06 single point (20 atoms, 49 k-points, spin-polarised): 6.5 min on 16 vCPUs (Intel Xeon).", "Our DFT code, HSE06 DFPT permittivity and Born charges with their ground state (20 atoms, 49 k-points, further k-points of its own for the field's response, spin-polarised): 5.2 min on 32 vCPUs (Intel Xeon).", "Together these used 23 vCPU-hours."]}}